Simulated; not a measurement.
{"formula": "AcMgPbI", "space_group": "R-3m", "property": "spin–orbit splittings at the band edges", "method": {"name": "r²SCAN with spin–orbit coupling", "program": "dft", "known_error": "In our tests on 11 semiconductors with no atom heavier than tellurium, r²SCAN's split-off energies were typically 5% under the measured ones (in Carrier and Wei, arXiv:cond-mat/0403409), while its gaps are usually too narrow, and its spin splittings have had only one test against measurement (Sakano et al., arXiv:1205.3005)."}, "notes": ["The bands, and so the gap, were made self-consistent with spin–orbit coupling, with no atom moved.", "The crystal has an inversion, which with time reversal keeps every level twofold, so no band's spins are split.", "Coordinates of k are in the reciprocal axes of the conventional cell.", "The remaining notes are on the crystal's structure and ground state.", "Without spin–orbit coupling, the gap in r²SCAN+rVV10 of a compound of Pb, Bi or Po can be far wider than the real one, as it is in PbTe and Bi₂Te₃.", "With spin–orbit coupling a gap in r²SCAN+rVV10 is usually too narrow, so it needn't be nearer the real one than the gap without."], "caution": "Some of these results are doubtful; see the notes after them.", "values": {"r²SCAN_gap_without_the_coupling_eV": 0.82, "r²SCAN_gap_with_the_coupling_eV": 0.5, "valence_top_at": "Γ", "conduction_bottom_at": "zone-boundary point k = (0.5, 0, 0.5)", "valence_spin_splitting_meV": 0, "valence_spin_splitting_coefficient_α_eV_Å": 0, "conduction_spin_splitting_meV": 0, "conduction_spin_splitting_coefficient_α_eV_Å": 0}, "structure": {"cell": {"a": 4.828, "c": 44.519}, "sites": [["Ac", "6c", 0, 0, 0.0845], ["Mg", "6c", 0, 0, 0.311], ["Pb", "6c", 0, 0, 0.3775], ["I", "6c", 0, 0, 0.2032]], "relaxed_in": "r²SCAN+rVV10", "starting_structure": "a calculated one from the Alexandria database"}, "ground_state": {"method": "r²SCAN+rVV10", "program": "dft", "energy_above_hull_meV_per_atom": 24, "magnetic_order": "none"}, "notes_on_the_results": {"notes": ["In so narrow a gap the coupling may have inverted the bands, which this calculation doesn't check.", "Without the coupling, neither edge is a threefold level that lies clear of the other bands, so no split-off energy is given."]}, "run_times": {"this_property": ["r²SCAN single point, 2 runs (8 atoms): 13 s (49 k-points) and 26 s (128 k-points) on 4 vCPUs (Intel Xeon).", "r²SCAN single point with band energies, 2 runs (8 atoms, 100 k-points): 22 s (bands at 20 k-points) and 43 s (bands at 59 k-points) on 4 vCPUs (Intel Xeon).", "r²SCAN+SOC single point with band energies (8 atoms, 64 k-points, with a search for the band edges over many further k-points): 2.8 min on 16 vCPUs (Intel Xeon).", "Together these used 51 vCPU-minutes."]}}